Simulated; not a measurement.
{"formula": "Ba2Cu5Zn12", "space_group": "R-3m", "property": "electric field gradients and quadrupole couplings", "method": {"name": "r²SCAN", "program": "dft", "known_error": "In our tests on 74 crystals, 83 quadrupole couplings of various elements lay typically 10% from the measured ones, and within 25% four times in five, though small ones can be far off."}, "caution": "Some of these results are doubtful; see the notes after them.", "values": {"sites": null}, "structure": {"cell": {"a": 9.201, "c": 12.818}, "sites": [["Ba", "6c", 0, 0, 0.3638], ["Cu", "6c", 0, 0, 0.0999], ["Cu", "9d", 0.5, 0, 0.5], ["Zn", "18f", 0.2785, 0, 0], ["Zn", "18h", 0.1458, 0.8542, 0.1846]], "relaxed_in": "r²SCAN", "starting_structure": "a calculated one from the Alexandria database"}, "ground_state": {"method": "r²SCAN", "program": "dft", "energy_above_hull_meV_per_atom": 64, "magnetic_order": "none"}, "notes_on_the_results": {"notes": ["The gradients are for atoms at rest. Vzz is the tensor's principal value of largest size, in 10²¹ V/m², and η its asymmetry. C_Q is the size of eQVzz/h, for ⁶³Cu, which has spin 3/2 and Q = −220 mb (Stone, IAEA, INDC(NDS)-0833, 2021). A site's number counts its element's sites in the structure's order. None is given as a value, since a gradient at Cu didn't settle.", "The gradient at Cu1 didn't settle, since its Vzz of about −0.10 changes by 0.09 on a coarser mesh of k-points.", "At Cu2, Vzz = +2.07 at right angles to c and η = 0.21, so ⁶³Cu has C_Q = 11.0 MHz and its NQR line at 5.55 MHz.", "By Löwdin's projections, Cu2's d orbitals hold 9.80 electrons, and dxy + dx²−y² − (dxz + dyz)/2 − dz² is 0.00, with z along the axis of Vzz. These counts move charge from anions to cations, so they compare only between sites with like neighbours, and to about 0.03 electron. A positive imbalance makes Vzz more positive, but uneven p orbitals, which aren't counted, often outweigh it.", "Vzz at other sites: Ba +12.4, Zn1 −3.57, Zn2 +2.66 (with η = 0.93, so of unsure sign).", "At another element's site that isn't called unsure, a coarser mesh of k-points may change the gradient by up to a quarter, or by 0.04 × 10²¹ V/m² where it is small."]}, "run_times": {"this_property": ["r²SCAN single point with electric field gradients, 2 runs (19 atoms): 43 s (400 k-points) and 51 s (720 k-points) on 16 vCPUs (Intel Xeon).", "r²SCAN single point (19 atoms, 400 k-points): 43 s on 16 vCPUs (Intel Xeon).", "Together these used 37 vCPU-minutes."]}}